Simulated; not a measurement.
{"material": "amorphous Zr₀.₆Al₀.₄O₁.₈ on monolayer WS₂", "family": "amorphous insulators on monolayer channels", "design": {"channel": "WS2", "host": "Zr", "guest": "Al", "share": 0.4, "nitrogen": 0}, "what": "band alignment of amorphous Zr₀.₆Al₀.₄O₁.₈ and monolayer WS₂, as the mean of 16 stacks", "method": "A stack is periodic, with one perfect trigonal prismatic sheet of 12 formula units between the two faces of a film of the insulator. The film was melted and quenched alone by the learned potential PET-MAD, with every mass set to 25 u, and four hydrogens on each face, which extra anions balance (two H₂O in an oxide). Restraints kept it within 21 Å, the anions apart, and each hydrogen on an anion near its face. That potential, with D3's dispersion, laid the sheet on the film and set the stack's height. Then r²SCAN+rVV10 relaxed its atoms for up to about eight steps at Γ, and r²SCAN at one other k-point lined up the sheet and the film's middle by the potentials at their atoms. The insulator's edges are medians over 6 cells of the glass alone, which PET-MAD quenched and r²SCAN relaxed. They are from PBE0 with 1/ε∞ of exact exchange, in one snapshot of PET-MAD's zero-point and 300 K vibrations. The sheet is cut from the 2H crystal, as r²SCAN+rVV10 relaxes that. Its edges are the free sheet's in HSE06, each moved as spin–orbit coupling moves r²SCAN's. The code is our DFT code, but for the crystal, the spin–orbit shifts and the glass's ε∞, which are VASP's. The optical permittivity is from r²SCAN in VASP.", "check_against_measurements": {"summary": "This method failed its check, against 20 barriers for holes by photoemission on MoS₂ and WS₂ of one or more layers. A change of insulator was 1.31 eV off (root mean square), where 0.5 was allowed and predicting no change gives 1.28. The values were 1.0 eV off, and the worst, one each of TiO₂ and ZnO, 2.5 eV. Three changes of channel on silica were 0.95 eV off, against 0.57. Six conduction edges by internal photoemission were from 0.4 eV too low to 1.4 eV too high. These figures are from before hydrogen was tethered to the anions in the melt. The channel's gap, which the barrier for electrons subtracts, is unchecked, as are the density, the permittivity and the bonds.", "properties": {}}, "caveats": ["The barriers rest on the dipoles of the film's faces, which the potential and the assumed amount of hydrogen set, and the standard errors leave that out. The potential feels no long-range field, and nothing keeps a film unpolarised. So a stack's barriers are for the film's middle, between faces whose own can differ by 2 eV. An insulator that is grown on a sheet may meet it quite differently, and its screening of the sheet's gap isn't included.", "A stack has a gap if r²SCAN gives it over 0.3 eV at its one k-point. The others are averaged in, and the mean is unsound if they are the majority.", "By our own rule, a cell is partly crystallised if its cations' strongest Bragg peak is over half a perfect crystal's. Glassy ones have 0.15 to 0.4 of it, and some lie between.", "The hybrid's gaps of these glasses can miss those of real films by about 2 eV either way. Silica's is 9.9 eV against a measured 8.9 (Afanas'ev and Stesmans, 2000).", "The quick quench leaves defects in some films, such as molecules of water, or silicon with under four anions."], "against_photoemission": "This very pair wasn't compared. In the check's ZrO₂ on monolayer WS₂, the barrier for holes is 0.57 eV below one group's measured value. This design may miss by another amount.", "percent_of_stacks_with_a_gap": 100.0, "channel_gap_ev": 2.09, "values": {"electron_barrier_ev": 1.717, "hole_barrier_ev": 2.273, "insulator_gap_ev": 6.08, "density_g_cm3": 4.509, "optical_permittivity": 3.832}, "standard_errors_of_sampling": {"electron_barrier_ev": 0.099, "hole_barrier_ev": 0.072, "insulator_gap_ev": 0.079, "density_g_cm3": 0.056, "optical_permittivity": 0.043}, "standard_deviation_between_stacks_ev": 0.205, "with_the_glass_edges_from": {"r2scan": {"electron_barrier_ev": 1.054, "hole_barrier_ev": 1.191}, "hse06": {"electron_barrier_ev": 1.406, "hole_barrier_ev": 1.948}, "dielectric_dependent_pbe0_at_rest": {"electron_barrier_ev": 1.817, "hole_barrier_ev": 2.401}}, "partly_crystallised_but_counted_with_the_rest": {"stacks": "0 of 16", "cells_of_the_glass": "0 of 6"}, "estimate_for_four_sheets": {"how": "No such stack was calculated. Four free sheets' edges are placed by the potentials at their outermost sheet's atoms, in the monolayer's line-up. They are from a 6×6 k-mesh, which can widen the gap by about 0.1 eV.", "electron_barrier_ev": 1.752, "hole_barrier_ev": 2.654, "channel_gap_ev": 1.674}, "definitions": "The barrier for holes is the channel's valence edge less the insulator's, and that for electrons is the insulator's conduction edge less the channel's. By our own rule, the glass's valence edge passes over one filled level for every 20 anions, which in oxides usually puts it 0.2 to 0.7 eV under the highest, and with nitrogen can put it further. Its conduction edge passes over up to as many empty levels that are spread over fewer than ten atoms.", "run_times": ["r²SCAN and HSE06 on the channel in our DFT code, 2 runs (3 to 12 atoms): 22 to 28 s each on 16 vCPUs (AMD EPYC, Intel Xeon).", "melt, quench and vibrations of the glass with PET-MAD, 6 runs (112 atoms): 2,454 to 3,212 s each on 4 vCPUs (AMD EPYC).", "r²SCAN relaxation of the glass in our DFT code, 6 runs (112 atoms): 98 to 473 s each on 16 vCPUs (AMD EPYC, Intel Xeon).", "levels of the glass in our DFT code, once with HSE06 and twice with dielectric-dependent PBE0, 6 runs (112 atoms): 279 to 484 s each on 16 vCPUs (AMD EPYC, Intel Xeon).", "melt and quench of the film with PET-MAD, 16 runs (124 atoms): 737 to 2,290 s each on 4 vCPUs (AMD EPYC, Intel Xeon).", "relaxation of the sheet on the film with PET-MAD and D3, 16 runs (160 atoms): 264 to 735 s each on 4 vCPUs (AMD EPYC, Intel Xeon).", "r²SCAN+rVV10 relaxation of the stack in our DFT code, 16 runs (160 atoms): 63 to 152 s each on 16 vCPUs (AMD EPYC, Intel Xeon)."]}